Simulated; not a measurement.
{"formula": "Nb3SeBr7", "space_group": "P3m1", "property": "phonon spectrum", "method": {"name": "harmonic phonons by finite displacements in r²SCAN+rVV10", "program": "The DFT code for the forces and phonopy 4.13 for the interpolation, with our own scripts for the force constants and sums", "known_error": "In our tests of r²SCAN on insulators without moments, the highest optical frequency at Γ, without any longitudinal shift, was typically 1.3% from the measured one (91 crystals) and the entropy at 298 K 1.2% (62), with nine in ten within about 6 and 4%, but one soft polar mode was 30% too low."}, "notes": ["The force constants are from frozen waves at 4 distinct wavevectors, on a superlattice that is at least 12 Å across.", "The LO–TO splitting is from Born charges and ε∞ found by perturbation theory with r²SCAN.", "The optical frequencies at Γ are without the shift of the longitudinal modes.", "The sums over the modes are given whether or not the crystal survives to each temperature, and leave out anharmonicity and thermal expansion.", "An instability between the calculated wavevectors could be missed, as could a weak one to a uniform strain.", "The Debye temperature is that of a Debye spectrum with the same mean frequency, and can lie far from the usual one, which rests on the sound waves.", "The dispersion's lines are in the reciprocal axes of the conventional cell, and run from Γ up to the wave that doubles the primitive cell. A point with * is interpolated, which is least sure for the lowest branches, and can make a real mode imaginary. At ζ = 0 the longitudinal modes have their shift for that direction."], "caution": "Some of these results are doubtful; see the notes after them.", "structure": {"cell": {"a": 7.137, "c": 6.431}, "sites": [["Nb", "3d", 0.1356, 0.8644, 0], ["Se", "1a", 0, 0, 0.2918], ["Br", "1b", "1/3", "2/3", 0.7791], ["Br", "3d", 0.5013, 0.4987, 0.2234], ["Br", "3d", 0.8308, 0.1692, 0.738]], "relaxed_in": "r²SCAN+rVV10", "starting_structure": "a calculated one, made by putting other elements into a structure from the Materials Project or the Crystallography Open Database and relaxing it with the learned potential PET-OMat"}, "values": {"has_imaginary_modes": false, "highest_frequency_cm-1": 334, "optical_frequencies_at_gamma_cm-1": [71, 71, 89, 95, 95, 114, 114, 117, 129, 135, 137, 137, 138, 145, 145, 156, 156, 173, 181, 181, 210, 210, 215, 219, 251, 251, 278, 282, 282, 331], "highest_longitudinal_frequency_at_gamma_cm-1": 333, "frequencies_at_zone_boundary_cm-1": {"A": [21, 21, 44, 72, 72, 84, 84, 87, 113, 116, 116, 130, 136, 137, 137, 138, 148, 148, 155, 155, 173, 183, 183, 210, 210, 213, 219, 251, 251, 278, 282, 282, 334], "M": [45, 54, 62, 72, 76, 91, 92, 101, 107, 109, 115, 120, 129, 133, 139, 141, 148, 150, 153, 160, 164, 174, 178, 211, 213, 231, 234, 244, 262, 267, 271, 287, 321], "L": [54, 58, 62, 69, 76, 90, 96, 97, 105, 110, 113, 117, 130, 132, 140, 141, 149, 150, 152, 162, 166, 175, 176, 210, 211, 229, 234, 243, 256, 263, 273, 289, 323]}, "dispersion_cm-1": {"(ζ, 0, 0)": {"ζ = 0": [0, 0, 0, 71, 72, 89, 95, 95, 114, 115, 117, 129, 135, 137, 138, 138, 145, 145, 156, 158, 173, 181, 186, 210, 215, 219, 226, 251, 251, 278, 282, 282, 331], "ζ = 1/4*": [21, 33, 56, 71, 77, 86, 93, 97, 109, 111, 115, 129, 133, 135, 139, 140, 145, 148, 155, 159, 170, 178, 182, 211, 214, 225, 228, 249, 256, 272, 277, 285, 327], "ζ = 1/2": [45, 54, 62, 72, 76, 91, 92, 101, 107, 109, 115, 120, 129, 133, 139, 141, 148, 150, 153, 160, 164, 174, 178, 211, 213, 231, 234, 244, 262, 267, 271, 287, 321]}, "(ζ, ζ, 0)": {"ζ = 0": [0, 0, 0, 71, 72, 89, 95, 95, 114, 115, 117, 129, 135, 137, 138, 138, 145, 145, 156, 158, 173, 181, 186, 210, 215, 219, 226, 251, 251, 278, 282, 282, 331], "ζ = 1/3*": [50, 61, 68, 71, 75, 90, 91, 99, 108, 109, 117, 117, 122, 136, 142, 142, 149, 152, 156, 160, 160, 170, 178, 212, 218, 227, 233, 247, 258, 266, 275, 285, 320], "ζ = 1/2": [45, 54, 62, 72, 76, 91, 92, 101, 107, 109, 115, 120, 129, 133, 139, 141, 148, 150, 153, 160, 164, 174, 178, 211, 213, 231, 234, 244, 262, 267, 271, 287, 321]}, "(0, 0, ζ)": {"ζ = 0": [0, 0, 0, 71, 71, 89, 95, 95, 114, 114, 117, 130, 135, 137, 137, 138, 145, 145, 156, 156, 173, 181, 181, 210, 210, 215, 219, 251, 251, 281, 282, 282, 333], "ζ = 1/4*": [14, 14, 30, 71, 71, 88, 90, 90, 115, 115, 115, 131, 136, 137, 137, 138, 146, 146, 156, 156, 173, 182, 182, 210, 210, 214, 219, 251, 251, 280, 282, 282, 334], "ζ = 1/2": [21, 21, 44, 72, 72, 84, 84, 87, 113, 116, 116, 130, 136, 137, 137, 138, 148, 148, 155, 155, 173, 183, 183, 210, 210, 213, 219, 251, 251, 278, 282, 282, 334]}}, "density_of_states": {"bin_width_cm-1": 20, "percent_of_modes": [0, 2, 4, 9, 9, 10, 11, 14, 9, 1, 7, 6, 6, 6, 3, 0, 3]}, "mean_frequency_cm-1": 159, "mean_frequency_by_element_cm-1": {"Nb": 204, "Se": 190, "Br": 135}, "debye_temperature_of_the_mean_frequency_K": 304, "widest_gap_cm-1": 31, "branch_groups": [{"branches": 23, "range_cm-1": [0, 186], "kinetic_energy_percent": {"Br": 80, "Nb": 13}}, {"branches": 4, "range_cm-1": [209, 234], "kinetic_energy_percent": {"Nb": 52, "Br": 34, "Se": 13}}, {"branches": 5, "range_cm-1": [243, 289], "kinetic_energy_percent": {"Nb": 67, "Br": 23}}, {"branches": 1, "range_cm-1": [320, 334], "kinetic_energy_percent": {"Nb": 53, "Se": 41}}], "zero_point_energy_meV_per_atom": 29.5, "vibrational_free_energy_meV_per_atom": {"50 K": 29, "100 K": 24, "200 K": 4, "298 K": -28, "600 K": -168, "1000 K": -413}, "vibrational_entropy_J_per_K_mol_atoms": {"50 K": 4.2, "100 K": 12.7, "200 K": 26.3, "298 K": 35.4, "600 K": 52.3, "1000 K": 65.0}, "isochoric_heat_capacity_J_per_K_mol_atoms": {"50 K": 8.0, "100 K": 16.4, "200 K": 22.0, "298 K": 23.5, "600 K": 24.6, "1000 K": 24.8}, "isochoric_specific_heat_at_298_K_J_per_g_K": 0.282, "mean_on_site_force_constant_N_per_m": {"Nb": 264, "Se": 201, "Br": 100}, "rms_displacement_along_one_axis_at_298_K_Å": {"Nb": 0.09, "Se": 0.096, "Br": 0.108}, "rms_displacement_along_one_axis_at_0_K_Å": {"Nb": 0.036, "Se": 0.039, "Br": 0.044}, "rms_displacement_by_axis_at_298_K_Å": {"Nb": {"c": 0.104, "perpendicular to c": 0.081}, "Se": {"c": 0.099, "perpendicular to c": 0.094}, "Br": {"c": 0.12, "perpendicular to c": 0.101}}}, "ground_state": {"method": "r²SCAN+rVV10", "program": "dft", "energy_above_hull_meV_per_atom": 0, "magnetic_order": "none"}, "notes_on_the_results": {"notes": ["The zone's boundary is listed only where a wave doubles the cell. The softest mode there has 60% of its kinetic energy on Br and 31% on Nb, and moves the atoms mostly perpendicular to c.", "The displacements are rough, since they rest on long waves that slide layers, chains or molecules past one another.", "The remaining notes are on the crystal's structure and ground state.", "At its size, the gap in r²SCAN+rVV10 is typically 20 to 40% too narrow, by our tests, and can be under half the real one."]}, "run_times": {"this_property": ["r²SCAN+rVV10 single point, 63 runs: from 17 s (11 atoms, 216 k-points) to 89 s (22 atoms, 108 k-points) on 16 vCPUs (Intel Xeon), summing to 47 min.", "r²SCAN DFPT permittivity and Born charges with their ground state (11 atoms, 5×5×5 k-mesh, further k-points of its own for the field's response): 18 s on 16 vCPUs (Intel Xeon).", "phonopy, phonon spectrum and thermal properties from given force constants (11 atoms): 3 s on 4 vCPUs (AMD EPYC).", "phonopy, phonon density of states from given force constants (11 atoms): 2 s on 4 vCPUs (AMD EPYC).", "phonopy, phonon dispersion from given force constants (11 atoms): 2 s on 4 vCPUs (AMD EPYC).", "Together these used 12 vCPU-hours."]}}